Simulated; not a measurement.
{"subject": "Segregation of F as an interstitial to the coincidence interface of Al3Sc(111) with Ti(0001)", "series": ["Guests as interstitials at the coincidence interface of Al3Sc(111) with Ti(0001), in which the guest changes", "F as an interstitial at the interfaces of Al3Sc (L12), in which the other material or the faces that meet changes"], "method": "Plane-wave PAW r²SCAN, at a cutoff of 570 eV, with no spin–orbit coupling, zero-point energy or entropy. The periodic cell has 120 sites and one guest for every 0.87 nm² of the interface, 10.0 Å from its images. Its size is fixed, and its second interface, whose atoms are held, is 14.2 Å away across the Al3Sc. The learned potential PET-MAD proposed forms at the interface from 57 starts. r²SCAN relaxed 6 of those forms, mostly the likeliest to be lowest. The perfect crystal, in a cell of 108 sites, was searched likewise. Throughout, the perfect crystal included, the guest is an added atom. It may prefer another sort of site, which isn't compared here. A guest beside a vacancy wasn't tried, and a large one may lie lower there. Nor was it tried on the sites of the Ti or inside that, where it may lie lower. Relaxations ran to 0.015 eV/Å, looser than the program's default, on 4 k-points with a Gaussian smearing of 0.25 eV. Each energy is a single point on 27 k-points, at a smearing of 0.15 eV, with a search for lower electronic states, extrapolated to no smearing. In those the program solves a few k-points and interpolates to the rest, which isn't its default, and the search's trials take a coarser mesh. The other cells' meshes are about as dense. The other methods are such single points on r²SCAN's lowest structures, scaled to their own volume of Al3Sc: PBEsol (510 eV, lengths × 0.9961) and RPBE (510 eV, lengths × 1.0128). Neighbours are an element's atoms up to 1.25 times as far as its nearest. A Bader charge is left out where the program warned that the basins are ill-defined. A segregation energy is a form's energy less that of the guest's lowest form in the perfect crystal, so a negative one means that the interface binds it. Whether the guest would dissolve or precipitate isn't tested.", "known_errors": "In our tests on 6 cases at interfaces, twice the area moved the lowest segregation energy by 0.04 eV on average (8% of the mean size, and at most 0.11 eV), and the change in the work of separation by 0.07 eV on average (8% of the mean size, and at most 0.18 eV). Harder searches on other potentials found a form over 0.05 eV lower, in the bulk or at the interface, in none of 20 random cases, and on the faces in 4 of 20. None of those tests had a compound wire or SiO2. An added guest in a conducting compound has many forms. ", "lab_check": "Too few measurements could be compared to pass or fail our segregation energies at interfaces. Against the only one, a loosely measured enthalpy at Al's interface with Al₂O₃, r²SCAN bound the guest too weakly, by 57% of the measured size.", "clean_interface": {"method": "r²SCAN", "surface_cells_of_wire_and_partner": [1, 4], "angle_between_their_shortest_lattice_vectors_deg": 0.0, "wire_strain_percent": 0, "partner_principal_strains_percent": [-1.6, -1.6], "wire_thickness_A": 14.2, "partner_thickness_A": 9.5, "wire_atoms_in_a_full_layer": 12, "wire_atoms_added_at_the_interface": 0, "wires_outer_layers": [{"atoms": 12, "spacing_from_the_partners_first_layer_A": 2.37}], "pairs_across_the_interface": {"Al-Ti": {"shortest_A": 2.79, "within_3.37_A": {"pairs_per_nm2": 31.1, "mean_A": 2.86}}, "Sc-Ti": {"shortest_A": 3.02, "within_3.96_A": {"pairs_per_nm2": 10.4, "mean_A": 3.02}}}, "work_of_separation_J_m2": 3.39, "work_of_parting_one_layer_within_the_wire_J_m2": 2.6, "found_by": "learned potentials' searches over translations and the number of the wire's formula units, with the lowest forms relaxed in r²SCAN. The orientation and termination were chosen, and the interface was kept sharp."}, "in_the_perfect_crystal": [{"form": "interstitial", "r²SCAN": {"nearest_site_of_the_clean_cell_A": 1.69, "guest_to_neighbours_A": {"Al": [1.94, 1.94, 1.94], "Sc": [2.19]}, "guest_Voronoi_volume_A3": 11.8, "largest_move_of_the_host_A": 0.26, "guest_Bader_charge_e": -1.12, "guest_Hirshfeld_moment_muB": 0.0}, "PBEsol": {"guest_Hirshfeld_moment_muB": 0.0}, "RPBE": {"guest_Hirshfeld_moment_muB": 0.0}}, {"form": "interstitial", "r²SCAN": {"nearest_site_of_the_clean_cell_A": 1.48, "guest_to_neighbours_A": {"Al": [1.82, 1.82], "Sc": [2.37, 2.37]}, "guest_Voronoi_volume_A3": 11.6, "largest_move_of_the_host_A": 0.35, "guest_Bader_charge_e": -1.1, "guest_Hirshfeld_moment_muB": 0.0, "above_the_lowest_eV": 0.1}}], "at_the_interface": [{"form": "interstitial, 0.4 Å from the plane, towards the Ti", "such_places_per_nm2": 3.46, "r²SCAN": {"nearest_site_of_the_clean_cell_A": 1.71, "guest_to_neighbours_A": {"Sc": [1.96], "Ti": [1.98, 1.98, 1.98]}, "guest_Voronoi_volume_A3": 11.7, "largest_move_of_the_host_A": 0.25, "guest_Hirshfeld_moment_muB": 0.0, "segregation_energy_eV": -1.46}, "PBEsol": {"guest_Hirshfeld_moment_muB": 0.0}, "RPBE": {"guest_Hirshfeld_moment_muB": 0.0}}, {"form": "interstitial, 1.4 Å from the plane, towards the Ti", "such_places_per_nm2": 3.46, "r²SCAN": {"nearest_site_of_the_clean_cell_A": 1.66, "guest_to_neighbours_A": {"Ti": [1.93, 1.93, 1.93, 2.11]}, "guest_Voronoi_volume_A3": 11.4, "largest_move_of_the_host_A": 0.28, "guest_Hirshfeld_moment_muB": 0.0, "segregation_energy_eV": -0.94}}, {"form": "interstitial, 1.9 Å from the plane, towards the Ti", "such_places_per_nm2": 10.37, "r²SCAN": {"nearest_site_of_the_clean_cell_A": 1.55, "guest_to_neighbours_A": {"Ti": [1.97, 1.99, 2.01, 2.02]}, "guest_Voronoi_volume_A3": 11.6, "largest_move_of_the_host_A": 0.47, "guest_Hirshfeld_moment_muB": 0.01, "segregation_energy_eV": -0.79}}, {"form": "interstitial, 0.4 Å from the plane, towards the Ti", "such_places_per_nm2": 10.37, "r²SCAN": {"nearest_site_of_the_clean_cell_A": 1.71, "guest_to_neighbours_A": {"Ti": [1.97, 1.97, 2.17], "Sc": [2.13], "Al": [2.69, 2.69]}, "guest_Voronoi_volume_A3": 11.1, "largest_move_of_the_host_A": 0.26, "guest_Hirshfeld_moment_muB": 0.02, "segregation_energy_eV": -0.73}}, {"form": "interstitial, 0.3 Å from the plane, towards the Ti", "such_places_per_nm2": 10.37, "r²SCAN": {"nearest_site_of_the_clean_cell_A": 1.45, "guest_to_neighbours_A": {"Al": [1.84], "Ti": [2.03, 2.04, 2.04]}, "guest_Voronoi_volume_A3": 11.7, "largest_move_of_the_host_A": 0.39, "guest_Hirshfeld_moment_muB": 0.0, "segregation_energy_eV": -0.56}}, {"form": "interstitial, 1.0 Å from the plane", "such_places_per_nm2": 10.37, "r²SCAN": {"nearest_site_of_the_clean_cell_A": 1.51, "guest_to_neighbours_A": {"Al": [1.86, 1.86], "Sc": [2.1], "Ti": [2.24]}, "guest_Voronoi_volume_A3": 11.5, "largest_move_of_the_host_A": 0.36, "guest_Hirshfeld_moment_muB": 0.0, "segregation_energy_eV": -0.45}}], "lowest_form": {"segregation_energy_eV": {"r²SCAN": -1.46, "PBEsol": -1.38, "RPBE": -1.16}, "agreement": "The methods agree on the sign. In r²SCAN, PBEsol and RPBE the interface binds the guest. They span 0.30 eV, or 21% of the largest."}, "cohesion": {"method": "The cell is parted between its two materials by 13 Å of vacuum, with a dipole correction, and relaxed. The change in the work of separation is the guest's energy on the faces less that in its lowest form at the interface (Rice and Wang's measure), so a positive one strengthens it and a negative one embrittles it. This is ideal brittle parting, with no plasticity, and it matters only as far as the guest gathers there. r²SCAN relaxed 7 of the potential's forms on the faces. The two materials stay joined at the cell's second interface.", "lab_check": "This sort missed its lab check, of the sign of a guest's effect on adhesion. With the guest in the lowest form that counted on either face, r²SCAN (in some cases r²SCAN+rVV10) had the right sign in 12 of 13 cases where it lowers a measured adhesion, and in 6 of 11 where it raises one (3 of 11 before we found values on oxides' faces unsound, and stopped counting them). With the guest kept on the wire's face those were 9 of 13 and 9 of 11. Most of the measurements are loose, and a bare face can be far more reactive than a real one.", "doubts": ["Some of these results are doubtful; see the notes after them."], "with_the_guest_on_the_face_of_the_wire": {"form": "added, 1.3 Å beyond the outermost plane of the face of Al3Sc", "r²SCAN": {"guest_to_neighbours_A": {"Al": [1.81], "Sc": [2.12]}, "largest_move_of_the_host_A": 0.27, "guest_Hirshfeld_moment_muB": 0.0, "change_in_work_function_eV": -0.01, "segregation_energy_eV": -2.55}, "PBEsol": {"guest_Hirshfeld_moment_muB": 0.0}, "RPBE": {"guest_Hirshfeld_moment_muB": 0.0}, "change_in_work_of_separation_eV_per_guest": {"r²SCAN": -1.09, "PBEsol": -1.08, "RPBE": -1.32}, "at_this_coverage": {"r²SCAN": {"J_m2": -0.2, "percent_of_the_clean_work": -5.9}}, "agreement": "The methods agree on the sign. In r²SCAN, PBEsol and RPBE it lowers the work of this parting, which isn't the easiest. They span 0.24 eV, or 18% of the largest."}, "with_the_guest_on_the_face_of_the_other_material": {"form": "added, 1.3 Å beyond the outermost plane of the face of Ti", "r²SCAN": {"guest_to_neighbours_A": {"Ti": [2.08, 2.08, 2.08]}, "largest_move_of_the_host_A": 0.09, "guest_Hirshfeld_moment_muB": 0.06, "change_in_work_function_eV": -0.04, "segregation_energy_eV": -3.59}, "PBEsol": {"guest_Hirshfeld_moment_muB": 0.0}, "RPBE": {"guest_Hirshfeld_moment_muB": 0.04}, "change_in_work_of_separation_eV_per_guest": {"r²SCAN": -2.13, "PBEsol": -2.23, "RPBE": -2.31}, "at_this_coverage": {"r²SCAN": {"J_m2": -0.39, "percent_of_the_clean_work": -11.6}}, "agreement": "The methods agree on the sign. In r²SCAN, PBEsol and RPBE it lowers the work of separation of the interface. They span 0.18 eV, or 8% of the largest."}, "notes_on_the_results": {"doubts": ["In r²SCAN, PBEsol and RPBE, on the faces, the cell without the guest is magnetic, and the guest can change its moments.", "The clean Al3Sc parts more easily within itself, so this isn't where the joint would break, and its own atoms may also gain by staying on the other face."]}}, "structure": {"about": "The lowest form at the interface, relaxed in r²SCAN, in Å, from the guest outwards. The interface is normal to z.", "cell": [[8.669, 5.005, 0.0], [-8.669, 5.005, 0.0], [-2.89, 1.668, 23.633]], "atoms": "F 0.00 0.00 0.00; Sc 0.00 0.00 -1.96; Ti -1.53 -0.88 0.89; Ti 0.00 1.77 0.89; Ti 1.54 -0.89 0.89; Al -1.49 -2.48 -1.61; Al 1.49 -2.48 -1.61; Al -2.90 -0.04 -1.61; Al -1.41 2.53 -1.61; Al 2.90 -0.04 -1.61; Al 1.41 2.53 -1.61; Ti 0.00 -3.41 0.61; Ti 2.95 1.71 0.61; Ti -2.95 1.71 0.61; Ti 0.00 -1.71 3.05; Ti -1.48 0.86 3.05; Ti 1.48 0.86 3.05; Al -1.49 -0.86 -4.10; Al 1.49 -0.86 -4.10; Al 0.00 1.73 -4.10; Ti -2.89 -3.33 0.78; Ti -4.33 -0.84 0.78; Ti 4.33 -0.84 0.78; Ti -1.43 4.17 0.78; Ti 1.44 4.17 0.78; Ti 2.93 -1.69 3.16; Ti -2.93 -1.69 3.16; Ti 0.00 3.39 3.16; Al -4.28 -2.47 -1.62; Al 4.28 -2.47 -1.62; Sc 0.00 -3.33 -4.05; Sc 2.88 1.67 -4.04; Sc -2.88 1.67 -4.05; Ti -1.44 -4.14 3.02; Ti 4.31 0.83 3.02; Ti -2.87 3.32 3.02; Ti 2.87 3.32 3.02; Ti -4.31 0.83 3.02; Ti -1.47 -0.85 5.50; Ti 1.47 -0.85 5.50; Ti 0.00 1.70 5.50; Al -2.89 -3.32 -4.03; Al 2.89 -3.32 -4.03; Al -4.32 -0.84 -4.03; Al 4.32 -0.84 -4.03; Al 1.43 4.17 -4.03; Sc -5.78 0.00 -1.74; Sc 5.78 0.00 -1.74; Ti -5.77 1.68 0.78; Ti 2.89 1.67 5.39; Ti 0.00 -3.34 5.39; Ti -2.90 1.67 5.39; Al 0.00 -1.67 -6.43; Al 1.45 0.84 -6.43; Al -1.45 0.84 -6.43; Ti 1.42 4.16 5.50; Ti 4.31 -0.85 5.50; Ti -1.42 4.16 5.50; Ti -2.89 -3.31 5.50; Ti -4.32 -0.85 5.50; Sc -2.90 -1.67 -6.41; Sc 2.90 -1.67 -6.41; Sc 0.00 3.35 -6.41; Al 1.44 -4.16 -6.41; Al -1.44 -4.16 -6.41; Al 4.33 0.84 -6.41; Al -4.33 0.84 -6.41; Al 2.89 3.34 -6.41; Ti -7.23 0.86 3.02; Ti 0.00 -1.68 7.71; Ti 1.45 0.84 7.71; Ti -1.46 0.84 7.71; Ti -5.78 1.69 5.50; Al 7.24 -0.84 -4.03; Ti 2.89 -1.67 7.91; Ti -2.89 -1.67 7.91; Ti 0.00 3.34 7.91; Al 5.78 -1.67 -6.41; Sc 0.00 0.00 -8.79; Al 8.67 -0.06 -1.62; Ti 4.32 0.84 7.71; Ti -1.44 -4.16 7.71; Ti 2.89 3.32 7.71; Ti -4.32 0.84 7.71; Ti -2.89 3.32 7.71; Al 1.44 -2.50 -8.77; Al -1.44 -2.50 -8.77; Al 2.89 0.01 -8.77; Al 1.45 2.50 -8.77; Al -2.89 0.01 -8.77; Al -1.45 2.50 -8.77; Al 0.00 -5.00 -8.77; Al 4.33 2.50 -8.77; Al 4.34 -2.50 -8.77; Sc 0.00 0.00 10.21; Al 2.89 0.05 10.10; Al 1.40 -2.53 10.10; Al -1.40 -2.53 10.10; Al 1.49 2.48 10.10; Al -2.89 0.06 10.10; Al -1.49 2.48 10.10; Sc 5.78 0.00 -8.78; Sc -5.78 0.00 -8.78; Ti -7.24 0.84 7.71; Al 4.29 2.48 10.10; Al -4.29 2.48 10.10; Al -1.43 -0.82 -11.15; Al 1.43 -0.82 -11.15; Al 0.00 1.65 -11.15; Sc 2.89 1.67 -11.12; Sc 0.00 -3.34 -11.12; Sc -2.89 1.67 -11.12; Sc 5.78 0.00 10.21; Sc -5.78 0.00 10.21; Al 4.35 -0.82 -11.14; Al 2.89 -3.36 -11.15; Al -4.35 -0.82 -11.15; Al 5.78 1.65 -11.15; Al 7.20 -0.82 -11.15; Al -7.21 -0.82 -11.15; Al -8.67 0.06 10.10"}, "run_times": ["relaxations with the learned potential PET-MAD, which propose the guest's sites, 4 runs (108 to 120 atoms): 94 to 180 s each on 16 vCPUs (AMD EPYC, Intel Xeon).", "r²SCAN relaxation, 13 runs (108 to 121 atoms): 80 to 726 s each on 8 vCPUs (AMD EPYC, Intel Xeon).", "r²SCAN single point, with a search for lower electronic states, in the DFT code, 3 runs (108 to 109 atoms): 279 to 431 s each on 8 vCPUs (AMD EPYC).", "PBEsol stresses of the perfect crystal, for its lattice, in the DFT code (4 atoms): 5 s on 16 vCPUs (AMD EPYC).", "PBEsol single point, with a search for lower electronic states, in the DFT code, 2 runs (108 to 109 atoms): 109 to 113 s each on 8 vCPUs (AMD EPYC).", "RPBE stresses of the perfect crystal, for its lattice, in the DFT code (4 atoms): 5 s on 16 vCPUs (AMD EPYC).", "RPBE single point, with a search for lower electronic states, in the DFT code, 2 runs (108 to 109 atoms): 134 to 137 s each on 8 vCPUs (AMD EPYC).", "r²SCAN single point, with a search for lower electronic states, in the DFT code, 7 runs (120 to 121 atoms): 833 to 4,116 s each on 16 vCPUs (AMD EPYC, Intel Xeon).", "PBEsol single point, with a search for lower electronic states, in the DFT code, 5 runs (120 to 121 atoms): 20 to 82 s each on one H100.", "RPBE single point, with a search for lower electronic states, in the DFT code, 5 runs (120 to 121 atoms): 21 to 69 s each on one H100.", "r²SCAN relaxation, 9 runs (120 to 121 atoms): 22 to 54 s each on one H100.", "r²SCAN single point, with a search for lower electronic states, in the DFT code, 3 runs (120 to 121 atoms): 125 to 151 s each on one H100."]}